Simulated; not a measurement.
{"subject": "Diffusion of one Zr adatom on Nb(100)", "series": ["Adatoms on Nb(100), in which the adatom changes", "Zr adatoms on metals' bcc (100) faces, in which the substrate's metal changes"], "substrate": "The cell has Nb₉₆ and one adatom, in 13.17 × 13.17 Å at 90°, and is 23.7 Å high. It was cut from the bcc crystal (a = 3.294 Å in r²SCAN+rVV10), and its lowest 32 atoms are held. The clean slab was relaxed in each semilocal method, also from one random shake, which found nothing lower by over 0.02 eV. No other reconstruction was tried, whatever the real face does.", "method": {"r²SCAN+rVV10": "Plane-wave PAW in the DFT code, with a cutoff of 450 eV (the middle of a smooth one), 3 × 3 k-points centred on Γ, Gaussian smearing of 0.15 eV extrapolated to zero, and a dipole correction. Spin is collinear, with a free moment. Each site and saddle is converged to 0.03 eV/Å on DFT's own forces, and each saddle's DFT curvature along its path is negative or nearly zero, unless a doubt says otherwise. Forces had an SCF tolerance of 1e-6 eV an atom, which is looser than the default. Each energy had the default, and the program's search for lower electronic states.", "PBEsol": "Converged in the same way at its own lattice constant (-0.7%), with a cutoff of 420 eV. Its points began at r²SCAN+rVV10's, and it had no search of its own for other sites or paths.", "RPBE": "Converged in the same way at its own lattice constant (+1.1%), with a cutoff of 420 eV. Its points began at r²SCAN+rVV10's, and it had no search of its own for other sites or paths.", "search": "The learned potential PET-MAD-S v1.6.0 and then PET-OMAD-S v1.0.0, corrected to this case's 24 r²SCAN+rVV10 points, proposed the structures. From 5 unlike places it found 2 sites and traced 2 paths between sites, and 3 exchanges with one surface atom, of which DFT followed the lowest if it came within about 0.6 eV of the hops. Every energy here is DFT's, but which sites a saddle joins, and the stability of each point in other directions, rest on that corrected potential. An exchange that DFT didn't follow can still end far below the adatom's lowest site.", "left_out": "The energies have no zero-point or thermal part, and no spin–orbit coupling. The cell is neutral, and the surface has no defects but those named."}, "known_errors": ["Against 87 measured barriers on flat faces, mostly of metals, r²SCAN+rVV10's median error is 26% (0.08 eV), more often too high than too low, which misses our mark of 20%. Between cases that share an adatom or a substrate and differ by over 0.1 eV, it has the right order in 169 of 186 pairs, with a mean error of 47% of the mean difference. The measurements have errors too, and those of different laboratories sometimes differ severalfold. On the 67 that all three have, the median errors are 25% in r²SCAN+rVV10, 26% in PBEsol and 19% in RPBE.", "Against 26 measured adsorption energies of metal atoms, nearly all on metals, r²SCAN+rVV10's median error is 26% (0.53 eV; always guessing the measured median gives 15%), and it binds too strongly in 21. That misses our mark of 10%.", "A harder search from other starts, begun on another potential, was made for 24 random cases of this sort. It changed none of 31 barriers by over 0.03 eV, and 2 more had a value in only one of the searches. Rearranged structures are only met by chance, and it met one over 0.1 eV below the usual search's lowest in 1 of those cases. In one its lowest site was 1.6 eV (20%) higher.", "In 15 random cases on flat metals, two more layers with a finer k-mesh and more vacuum changed barriers by a mean of 0.01 eV (2% of their mean size) and at most 0.03 eV, and adsorption energies by a mean of 0.04 eV (1% or less of their mean size) and at most 0.14 eV. In 1 case the larger cell gave no barrier. In one more the two cells' lowest sites were unlike structures, 2.8 eV apart.", "In 11 random cases on flat metals, a wider cell changed barriers by a mean of 0.01 eV (3% of their mean size) and at most 0.07 eV, and adsorption energies by a mean of 0.04 eV (1% of their mean size) and at most 0.11 eV. In one more the two cells' lowest sites were unlike structures, 1.1 eV apart."], "meanings": "An adsorption energy is from the clean slab and the free atom, and is negative where the atom binds. A barrier for hopping is the highest saddle on the lowest route that was found from the adatom's lowest site to a copy of it, less that site's energy. A structure counts as rearranged, and not as a site, if an atom of the slab has left its place, or if the adatom lies over 2 Å below where it would touch the slab from above (by covalent radii).", "doubts": ["Some of these results are doubtful; see the notes after them."], "energies_eV": {"barrier for hopping, in the easiest direction": {"r²SCAN+rVV10": 0.41, "PBEsol": 0.479, "RPBE": 0.447}, "adsorption energy": {"r²SCAN+rVV10": -5.591, "PBEsol": -6.617, "RPBE": -5.352}}, "agreement_between_methods": ["The barrier for hopping spans 0.069 eV among these 3 methods, or 15% of their mean size.", "The adsorption energy spans 1.265 eV among these 3 methods, or 22% of their mean size.", "They agree on the sign of each energy that more than one of them gives."], "rates_per_second": {"about": "At 25, 100, 250 and 400 °C, for crossing one copy of that saddle from the site that its barrier counts from, by transition-state theory with no tunnelling or recrossing. Every method takes r²SCAN+rVV10's prefactors, which treat the adatom alone, on a held slab, as a quantum harmonic oscillator. The prefactors haven't been checked against measurements, and an error of 0.1 eV in a barrier changes a rate 49-fold at 25 °C and 5.6-fold at 400 °C.", "hopping, in the easiest direction": {"prefactor": "3.2e12, 3.2e12, 3.2e12, 3.2e12 (from vibrations of 3.2, 3.2 and 4.6 THz at the site, and 3.7 and 4.1 THz across the saddle)", "r²SCAN+rVV10": "3.8e5, 9.4e6, 3.6e8, 2.7e9", "PBEsol": "2.6e4, 1.1e6, 7.8e7, 8.3e8", "RPBE": "9.0e4, 3.0e6, 1.6e8, 1.4e9", "fastest_over_slowest": "15, 8.5, 4.6, 3.3"}}, "routes_in_r²SCAN+rVV10": {"barrier for hopping, in the easiest direction": "Routes of this height span the whole plane. On the corrected potential one of them has 2 moves, of 1.7 and 1.7 Å, and advances by (-3.3, 0.0) Å."}, "sites_and_saddles_in_r²SCAN+rVV10": {"lowest site": {"place": "a fourfold hollow", "nearest_neighbours_A": "4 Nb at 2.77, 1 Nb at 3.21", "height_over_the_clean_slab's_outermost_atom_A": 1.73, "most_displaced_atom_of_the_slab": "Nb, by 0.15 Å", "adatom's_Bader_charge_e": 0.22, "adatom's_Hirshfeld_moment_muB": 0.66, "cell's_moment_muB": 1.73, "change_in_the_work_function_eV": -0.06, "atoms_around_the_adatom_A": "Zr 0.00 0.00 0.00; Nb 1.59 -1.59 -1.60; Nb 1.59 1.59 -1.60; Nb -1.59 1.59 -1.60; Nb -1.59 -1.59 -1.60; Nb 0.00 0.00 -3.21"}, "saddle of the hop": {"energy_over_the_lowest_site_eV": 0.41, "place": "0.7 Å from a fourfold hollow", "nearest_neighbours_A": "2 Nb at 2.65, 2 Nb at 2.94, 1 Nb at 3.05", "height_over_the_clean_slab's_outermost_atom_A": 1.52, "most_displaced_atom_of_the_slab": "Nb, by 0.45 Å", "adatom's_Bader_charge_e": 0.34, "adatom's_Hirshfeld_moment_muB": 0.22, "cell's_moment_muB": 0.53, "change_in_the_work_function_eV": -0.01, "adatom's_rough_share_of_the_motion_along_the_path": 0.56, "atoms_around_the_adatom_A": "Zr 0.00 0.00 0.00; Nb 0.91 -2.07 -1.38; Nb 0.91 2.07 -1.38; Nb -2.09 -1.54 -1.38; Nb -2.09 1.54 -1.38; Nb -0.60 0.00 -2.99; Nb 2.57 0.00 -2.84"}, "other site 1": {"energy_over_the_lowest_site_eV": 0.101, "place": "a bridge", "nearest_neighbours_A": "2 Nb at 2.46", "height_over_the_clean_slab's_outermost_atom_A": 1.34, "most_displaced_atom_of_the_slab": "Nb, by 0.61 Å", "adatom's_Bader_charge_e": 0.39, "adatom's_Hirshfeld_moment_muB": 0.0, "change_in_the_work_function_eV": 0.07, "atoms_around_the_adatom_A": "Zr 0.00 0.00 0.00; Nb 2.21 0.00 -1.09; Nb -2.21 0.00 -1.09; Nb 0.00 1.56 -2.70; Nb 0.00 -1.56 -2.70; Nb -1.62 3.09 -1.28; Nb 1.62 3.09 -1.28; Nb 1.62 -3.09 -1.29; Nb -1.62 -3.09 -1.28"}}, "clean_surface": {"work_function_eV": {"r²SCAN+rVV10": 3.64, "PBEsol": 3.66, "RPBE": 3.39}, "top_layer's_d_band_centre_from_the_Fermi_level_eV": {"r²SCAN+rVV10": {"Nb": 0.66}}}, "free_atom": {"moment_muB": {"r²SCAN+rVV10": 4.0, "PBEsol": 4.0, "RPBE": 2.0}, "note": "Each is that method's lowest state, while the real atom has 2 unpaired electrons (by ASE's table)."}, "notes_on_the_results": {"doubts": ["For the saddle of the hop, the program warned in r²SCAN+rVV10 that it couldn't confirm the electronic state as the lowest."]}, "run_times": ["r²SCAN+rVV10 relaxation of a bulk metal in the DFT code (1 atoms): 10 s on 8 vCPUs (AMD EPYC).", "r²SCAN+rVV10 relaxation of a clean slab (96 atoms): 1,505 s on 16 vCPUs (AMD EPYC).", "search for sites and paths on the learned potential PET-MAD-S v1.6.0 (97 atoms): 338 s on 8 vCPUs (AMD EPYC).", "r²SCAN+rVV10 single points that steer the search in the DFT code, 4 runs (97 atoms): 48 to 62 s each on one H100.", "search for sites and paths on the learned potential PET-OMAD-S v1.0.0, corrected to the DFT points so far, 2 runs (97 atoms): 154 to 182 s each on 8 vCPUs (Intel Xeon).", "r²SCAN+rVV10 points that settle a minimum, and its search for lower states, in the DFT code, 2 runs (97 atoms): 109 to 202 s each on one H100.", "r²SCAN+rVV10 points that settle a saddle, and its search for lower states, in the DFT code (97 atoms): 217 s on one H100.", "r²SCAN+rVV10 single point of a clean slab, with the search for lower states, in the DFT code (96 atoms): 2,869 s on 16 vCPUs (Intel Xeon).", "r²SCAN+rVV10 states of a free atom in the DFT code (1 atoms): 291 s on 8 vCPUs (AMD EPYC).", "r²SCAN+rVV10 single points for the adatom's vibrations in the DFT code, 2 runs (97 atoms): 69 to 102 s each on one H100.", "PBEsol relaxation of a bulk metal in the DFT code (1 atoms): 8 s on 8 vCPUs (AMD EPYC).", "PBEsol relaxation of a clean slab, 2 runs (96 atoms): 76 to 498 s each on 16 vCPUs (Intel Xeon).", "PBEsol single point of a clean slab, with the search for lower states, in the DFT code (96 atoms): 527 s on 16 vCPUs (Intel Xeon).", "PBEsol states of a free atom in the DFT code (1 atoms): 100 s on 8 vCPUs (AMD EPYC).", "PBEsol points that settle a minimum, and its search for lower states, in the DFT code, 2 runs (97 atoms): 39 to 46 s each on one H100.", "PBEsol points that settle a saddle, and its search for lower states, in the DFT code (97 atoms): 73 s on one H100.", "RPBE relaxation of a bulk metal in the DFT code (1 atoms): 8 s on 8 vCPUs (AMD EPYC).", "RPBE relaxation of a clean slab, 2 runs (96 atoms): 34 to 669 s each on 16 vCPUs (AMD EPYC).", "RPBE single point of a clean slab, with the search for lower states, in the DFT code (96 atoms): 440 s on 16 vCPUs (AMD EPYC).", "RPBE states of a free atom in the DFT code (1 atoms): 22 s on 8 vCPUs (AMD EPYC).", "RPBE points that settle a minimum, and its search for lower states, in the DFT code, 2 runs (97 atoms): 42 to 68 s each on one H100.", "RPBE points that settle a saddle, and its search for lower states, in the DFT code (97 atoms): 122 s on one H100."]}